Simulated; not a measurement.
{"property": "capture of carriers at a defect's level", "host": "Hf₀.₅Zr₀.₅O₂ in hafnia's polar orthorhombic form, with Hf and Zr in alternate (001) planes", "formula": "HfZrO4", "space_group": "Pc", "defect": "Al on a site of Hf next to W on a site of Hf", "symbol": "Al_Hf–W_Hf", "level": "(0/-1)", "series": ["Capture at the levels of Al_Hf–W_Hf in Hf₀.₅Zr₀.₅O₂ in hafnia's polar orthorhombic form, with Hf and Zr in alternate (001) planes", "Capture at the (0/-1) level of Al_Hf in Hf₀.₅Zr₀.₅O₂ in hafnia's polar orthorhombic form, with Hf and Zr in alternate (001) planes, alone and with a neighbouring defect", "Capture at the (0/-1) level of W_Hf in Hf₀.₅Zr₀.₅O₂ in hafnia's polar orthorhombic form, with Hf and Zr in alternate (001) planes, alone and with a neighbouring defect"], "method": "Every value is calculated by DFT, and not measured, in our plane-wave PAW DFT code. Each is under its method's name: the screened hybrid HSE06; DD-r²SCAN, which is r²SCAN with a share of 1/ε∞ = 0.205 of unscreened exact exchange; the middle-range hybrid HISS; or plain r²SCAN, whose gap is too narrow. The cell has 144 sites, on r²SCAN's lattice, with one mean-value k-point and smooth cutoffs centred on 510 eV (HSE06 and HISS) and 540 eV (DD-r²SCAN and r²SCAN). Each charge's start came from a search of many sites, shapes and spins in r²SCAN and HSE06, on an earlier build. HSE06 relaxed those starts. To find two states that a downhill path joins, one charge's structure is then given the other charge and relaxed. Each method relaxed both states at those spins, and followed each along the line through the minima, with closed shells kept unpolarised. Lower electronic states were searched for at both minima's structures, and not at the other points. The points take a looser SCF tolerance than the default, which moved a test's energy by under 0.2 meV. Where the carrier leaves its orbital on the defect, the difference of the two curves is extended as a straight line. Levels have Kumagai and Oba's correction (Phys. Rev. B 89, 195205), and count from that method's own band edges. The ions beyond the cell are added, as a second vibration that a point charge displaces, to the relaxation energies, Huang–Rhys factors, light, barriers and cross-sections. Cross-sections follow Alkauskas, Yan and Van de Walle (Phys. Rev. B 90, 075202), on each method's anharmonic curves. All take HSE06's electron–phonon coupling with the bands within 26 meV of the edge, uncorrected for the cell's charge, and a point charge's Sommerfeld factor at HSE06's harmonic mean mass. That analysis is by our own code. There is no spin–orbit coupling, dispersion term, vibrational entropy or narrowing of the gap by vibrations.", "lab_check": {"result": "This kind missed most of the marks that were set before it was compared with measurements. Only its levels passed. The figures are HSE06's, mostly for Si, Ge and GaN, and no gate oxide or silicon nitride was checked.", "levels": "Passed in HSE06 and DD-r²SCAN, and missed in the other two. 55 of 57 were found, and missed by 0.13 eV on average (10% of the gap), and by up to 0.67. DD-r²SCAN's missed by 0.13, HISS's by 0.18 and r²SCAN's by 0.28. Differences within a host missed by 0.14 eV, which is 90% of their mean size, though those over 0.2 eV had the right sign in 93% of pairs. The only three in oxides (Ga₂O₃ and ZnO) were all about 0.4 eV too shallow (34 to 71% of their depth). HSE06's gaps of GaN and AlN are 8% too narrow, and the other hybrids' 5 to 16% too wide. Oxides' gaps may be further off.", "relaxation_energies": "Missed. 20 were too large by 0.17 eV on average (53% of the measured mean), as an offset and not a factor, and the other hybrids' were larger still. In GaN about 0.07 eV of that comes from how the measured ones are defined. Changes within a host were good to 28%, and those over 0.1 eV had the right sign in 96% of pairs. Ten phonon energies were 37% too low, largely as they leave out the ions beyond the cell.", "light": "Missed. All 16 energies were too low, by 0.45 eV on average (17%; DD-r²SCAN's missed by 12% and HISS's by 11%) and by up to 1.3 in ZnO, though changes over 0.2 eV within a host all had the right sign. Ten widths in GaN were within 11% on average, but their order was unreliable.", "cross_sections": "Missed badly. 30 of 44 got a value. The 16 that release under three times their relaxation energy were off by a median factor of 10, and by up to 10⁵. The other 14 were off by a median factor of about 6,000, and by up to 10¹⁰ or more, nearly all too low, as were all 7 at attractive centres.", "barriers": "Missed. The cross-sections' own had a value for only 11, which missed by 0.02 eV on average, or as much as their size. Of the 16 classical barriers on the curves, 8 were under 0.1 eV, and the rest were 0.12 to 2.3 eV. So a high barrier or a small cross-section here doesn't show that the real capture is slow."}, "known_error": "A random sample, of 69 levels of 25 defects, was repeated in HSE06 in a cell about twice as large, at one k-point. In gaps over 2 eV the levels moved by 0.3% of the gap on average, the relaxation energies by 1.5% of their mean and the barriers by 5% of theirs. In narrower gaps those were 1.3%, 7% and 27%, the last mostly in a few cases. Cross-sections typically moved under twofold, but at worst by over 10⁵ (in Ge). By the later, fuller set of those repeats, about one in nine distances between the minima, and one in seven Huang–Rhys factors, moved by 10% or more. Searching 26 crossings in all coordinates changed their barriers by about 20% of their mean, and lowered 5 by over 0.1 eV. In a small cell, VASP's HSE06 repeated 172 sums of the two relaxation energies to 0.3% of their mean in the wider gaps, and to 0.5% in the narrower. In one more it ended in another electronic state, and was 55% higher. A barrier that rests on an extended curve is rough. Searching 61 defects again, with three times the random moves, found a lower state at 7 of their 183 stable charges (4%).", "definitions": "Q is the mass-weighted distance along the straight line from the higher charge's minimum (x = 0) to the lower's (x = 1). A charge's relaxation energy is its energy at the other's structure above its own minimum. Its phonon energy is from the cell's curvature along Q about that minimum, and its Huang–Rhys factor counts the phonons in its relaxation. A barrier on the curves is the least classical energy at which the two states meet, with the carrier at its band's edge. Tunnelling or a crossing off the line can make a real activation energy far lower, and a repulsive centre's field adds to it. Marcus's is (released − λ)²/4λ, for the mean relaxation energy λ, where the two are within twofold. A capture is inverted if it releases more than the final charge's relaxation energy. Light's energies are vertical ones, between the level and that band's edge. They're given where they lie in the gap and both charges keep the carrier on the defect, and don't show that it glows. A width is at half height, for a Gaussian. It takes one vibration along the line for all those in the cell, and so is narrower than they would give wherever soft and stiff ones both take part. A cross-section is for direct capture by many phonons alone, into one final structure, and is the coefficient over √(3kT/m), with the density-of-states mass. It leaves out capture through excited or hydrogen-like states, other vibrations, Auger capture and light, so a real one can be far larger. The carrier is taken to be in its band, though many oxides trap holes by themselves. A host's atom between the sites, with an empty site beside it, has sometimes just swung aside by about 1 Å, with its bonds whole. A small v is a vacancy.", "notes_with_values_in_HSE06_unless_they_name_another_method": ["In this host HSE06 traps a hole with no defect, about 0.35 eV from its band's edge. So a defect binds one only by as much as its level is deeper than that."], "band_gap_eV": {"HSE06": 5.62, "DD-r²SCAN": 6.33, "HISS": 6.49, "r²SCAN": 4.47}, "level_above_valence_band_eV": {"HSE06": 3.86, "DD-r²SCAN": 4.12, "HISS": 4.32, "r²SCAN": 3.17}, "distance_between_the_minima_u½Å": {"HSE06": 1.69, "DD-r²SCAN": 1.7, "HISS": 1.65, "r²SCAN": 1.67}, "longest_move_of_an_atom_Å": {"HSE06": 0.12, "DD-r²SCAN": 0.13, "HISS": 0.13, "r²SCAN": 0.12}, "part_of_each_relaxation_energy_from_ions_beyond_the_cell_eV": 0.29, "states": [{"charge": 0, "net_spin_μB": 1, "structure_in_HSE06": "One Al lies on a 7-fold site of Hf, with 6 O at 1.89 to 2.13 Å. One W lies on a 7-fold site of Hf, with 7 O at 1.89 to 2.29 Å. Those two atoms are 3.76 Å apart.", "relaxation_energy_eV": {"HSE06": 0.95, "DD-r²SCAN": 0.98, "HISS": 1.03, "r²SCAN": 0.87}, "phonon_energy_meV": {"HSE06": 45, "DD-r²SCAN": 46, "HISS": 49, "r²SCAN": 43}, "Huang_Rhys_factor": {"HSE06": 18.0, "DD-r²SCAN": 19.0, "HISS": 19.0, "r²SCAN": 17.0}}, {"charge": -1, "net_spin_μB": 2, "structure_in_HSE06": "One Al lies on a 7-fold site of Hf, with 6 O at 1.89 to 2.13 Å. One W lies on a 7-fold site of Hf, with 7 O at 1.98 to 2.31 Å. Those two atoms are 3.71 Å apart.", "relaxation_energy_eV": {"HSE06": 0.95, "DD-r²SCAN": 0.99, "HISS": 1.04, "r²SCAN": 0.84}, "phonon_energy_meV": {"HSE06": 44, "DD-r²SCAN": 45, "HISS": 47, "r²SCAN": 41}, "Huang_Rhys_factor": {"HSE06": 19.0, "DD-r²SCAN": 19.0, "HISS": 19.0, "r²SCAN": 17.0}}], "electron_capture": {"reaction": "Al_Hf–W_Hf(0) + e⁻ → Al_Hf–W_Hf(-1)", "centre": "neutral", "energy_released_eV": {"HSE06": 1.76, "DD-r²SCAN": 2.21, "HISS": 2.18, "r²SCAN": 1.3}, "barrier_on_the_curves_eV": {"HSE06": 0.19, "DD-r²SCAN": 0.42, "HISS": 0.33, "r²SCAN": 0.07}, "Marcus's_barrier_eV": {"HSE06": 0.17, "DD-r²SCAN": 0.38, "HISS": 0.31, "r²SCAN": 0.06}, "emitted_light_eV": {"HSE06": 0.81, "DD-r²SCAN": 1.23, "HISS": 1.14, "r²SCAN": 0.46}, "its_width_at_0_K_eV": {"HSE06": 0.54, "DD-r²SCAN": 0.55, "HISS": 0.58}, "absorbed_light_that_frees_the_carrier_eV": {"HSE06": 2.71, "DD-r²SCAN": 3.2, "HISS": 3.21, "r²SCAN": 2.16}, "direct_multiphonon_cross_section_at_300_K_cm²": {"HSE06": 1.6e-17, "DD-r²SCAN": 2.2e-19, "HISS": 1e-18, "r²SCAN": 2e-16}, "its_range_among_the_hybrids_in_decades": 1.9, "in_HSE06": {"coupling_eV_per_u½Å": 0.01, "coupling_taken_at": "Al_Hf–W_Hf(-1)", "Sommerfeld_factor_at_300_K": 1.0, "coefficient_at_300_K_cm³_per_s": 1.4e-10, "cross_section_cm²": {"150 K": 1.2e-17, "450 K": 2.6e-17}, "its_activation_energy_near_300_K_eV": 0.02}}, "hole_capture": {"reaction": "Al_Hf–W_Hf(-1) + h⁺ → Al_Hf–W_Hf(0)", "centre": "attractive", "energy_released_eV": {"HSE06": 3.86, "DD-r²SCAN": 4.12, "HISS": 4.32, "r²SCAN": 3.17}, "barrier_rests_on_an_extended_curve_in": "HSE06, DD-r²SCAN, HISS and r²SCAN", "barrier_on_the_curves_eV": {"HSE06": 2.36, "DD-r²SCAN": "over 2.5", "HISS": "over 2.5", "r²SCAN": 1.6}, "Marcus's_barrier_eV": {"HSE06": 2.24, "DD-r²SCAN": 2.49, "HISS": "over 2.5", "r²SCAN": 1.57}, "emitted_light_eV": {"HSE06": 2.91, "DD-r²SCAN": 3.13, "HISS": 3.28, "r²SCAN": 2.3}, "its_width_at_0_K_eV": {"HSE06": 0.53, "DD-r²SCAN": 0.54, "HISS": 0.57, "r²SCAN": 0.51}, "absorbed_light_that_frees_the_carrier_eV": {"HSE06": 4.8, "DD-r²SCAN": 5.11, "HISS": 5.36, "r²SCAN": 4.01}, "doubts_on_the_cross_section": "In HSE06 the capture releases over three times its relaxation energy, where one vibration gives far too little, and other routes usually take over. An attractive centre often captures much faster through its hydrogen-like states.", "direct_multiphonon_cross_section_at_300_K_cm²": {"HSE06": "under 1e-24", "DD-r²SCAN": "under 1e-24", "HISS": "under 1e-24", "r²SCAN": "under 1e-24"}, "in_HSE06": {"coupling_eV_per_u½Å": 0.011, "coupling_taken_at": "Al_Hf–W_Hf(0)", "Sommerfeld_factor_at_300_K": 9.0}}, "agreement_between_methods": {"the_level_lies": {"in the gap's upper half": "HSE06, DD-r²SCAN, HISS and r²SCAN"}, "the_lower_barrier_on_the_curves_is": {"the electron's": "HSE06, DD-r²SCAN, HISS and r²SCAN"}, "the_electron's_capture_is": {"inverted": "HSE06, DD-r²SCAN, HISS and r²SCAN"}, "the_hole's_capture_is": {"inverted": "HSE06, DD-r²SCAN, HISS and r²SCAN"}, "range_of_λ_among_the_hybrids_as_percent_of_its_mean": 9}, "atoms_in_HSE06": {"orbital_that_takes_the_carrier": "By Löwdin's projections at x = 0.5 and one k-point, which can make like atoms differ, it has 69% on W1 (mostly d) and 5% on O1 (mostly p), and 1% on the half of the atoms that is furthest from the defect.", "bonds_and_near_distances_that_change_most_Å_from_0_to_-1": ["O4–W1 1.937 → 2.058", "Hf2–O4 2.246 → 2.132", "O1–W1 1.888 → 1.979", "Hf1–O7 2.453 → 2.374", "Zr1–O4 2.212 → 2.135", "Zr1–O13 2.269 → 2.338"], "columns": "atom | place at x = 0, in Å from the defect's middle | move to x = 1, in Å | moments at x = 0 and 1, in μB | Bader charges likewise", "nearest_atoms": ["Al1 | 1.40 1.25 0.07 | -0.01 -0.01 0.00 | 0.00 0.01 | 2.59 2.58", "W1 | -1.40 -1.25 -0.07 | 0.02 0.03 0.03 | 0.76 1.53 | 2.90 2.51", "O1 | -0.65 -0.20 -1.45 | 0.08 0.09 -0.01 | 0.01 0.06 | -1.23 -1.28", "O2 | 1.75 2.12 1.71 | -0.01 -0.01 0.00 | 0.00 0.00 | -1.46 -1.46", "O3 | 0.34 2.60 -0.77 | 0.01 0.02 0.02 | 0.00 0.00 | -1.48 -1.48", "O4 | -2.30 -2.80 -0.80 | -0.03 -0.10 0.04 | 0.05 0.06 | -1.30 -1.34", "O5 | 2.93 2.15 -0.75 | 0.00 -0.01 0.00 | 0.00 0.00 | -1.45 -1.45", "O6 | -0.91 -2.16 1.61 | 0.03 -0.06 0.05 | 0.00 0.03 | -1.31 -1.34", "O7 | 2.06 -0.08 -1.27 | 0.05 -0.04 0.01 | 0.00 0.00 | -1.46 -1.46", "O8 | -2.71 -0.31 1.18 | -0.07 0.03 0.01 | 0.03 0.05 | -1.33 -1.35", "O9 | -0.09 0.18 1.02 | 0.00 0.00 0.02 | 0.02 0.04 | -1.41 -1.41", "O10 | 0.26 -2.29 -0.75 | 0.01 -0.03 -0.07 | 0.02 0.04 | -1.32 -1.34", "O11 | 2.50 -0.19 1.19 | -0.01 -0.01 0.01 | 0.00 0.00 | -1.42 -1.42", "O12 | -3.07 -0.26 -1.28 | 0.01 0.00 -0.03 | 0.01 0.02 | -1.34 -1.35", "Hf1 | 3.83 -1.24 -0.04 | -0.01 0.01 -0.01 | 0.00 0.00 | 2.78 2.77", "Zr1 | -1.71 -3.93 -2.61 | -0.02 0.04 0.05 | 0.01 0.02 | 2.74 2.73", "Hf2 | -4.07 -3.95 -0.02 | 0.03 0.01 -0.01 | 0.01 0.02 | 2.78 2.77", "O13 | -0.13 -4.97 -3.87 | 0.01 -0.01 0.00 | 0.00 0.00 | -1.38 -1.39"]}, "curves_in_HSE06": {"columns": "x | Q in u½Å | the cell's energy in eV above its own minimum, of Al_Hf–W_Hf(0) | of Al_Hf–W_Hf(-1). Brackets mark a point that the curve leaves out, as one charge's electrons are changing their state there or before it, and a dash one that wasn't obtained.", "points": ["-1.81 | -3.07 | 2.612 | –", "-1.35 | -2.29 | 1.413 | –", "-0.91 | -1.53 | 0.612 | (2.318)", "-0.45 | -0.76 | 0.147 | 1.388", "0.00 | 0.00 | 0.000 | 0.660", "0.25 | 0.42 | 0.043 | 0.370", "0.50 | 0.85 | 0.171 | 0.164", "0.75 | 1.27 | 0.378 | 0.041", "1.00 | 1.69 | 0.663 | 0.000", "1.46 | 2.48 | 1.387 | 0.138", "1.97 | 3.33 | (2.440) | 0.597", "2.48 | 4.20 | – | 1.398", "3.03 | 5.13 | – | 2.600"]}, "repeats": {"HSE06_in_96_sites_at_one_k_point": {"level_above_valence_band_eV": 3.86, "distance_u½Å": 1.77, "relaxation_energies_eV": [0.95, 0.95], "barriers_eV": {"electron": 0.19, "hole": 2.46}, "sum_of_that_cell's_own_two_relaxation_energies_at_those_structures_eV": {"HSE06 in our DFT code": 1.248, "HSE06 in VASP 6.6.1, at 600 eV": 1.25, "the RPA on HSE06's orbitals, in our DFT code, for which one k-point is rough, above all in a narrow gap": 1.236}}, "HSE06_in_312_sites_at_one_k_point": {"level_above_valence_band_eV": 3.85, "distance_u½Å": 1.75, "relaxation_energies_eV": [0.95, 0.94], "barriers_eV": {"electron": 0.2, "hole": 2.45}, "cross_sections_at_300_K_cm²": {"electron": 1.6e-17, "hole": "under 1e-24"}}, "electron's_barrier_in_HSE06_by_a_search_in_all_coordinates_eV": "0.18, by extrapolation"}, "host_crystal": {"primitive_cell_Å": ["0.0000 5.0511 0.0000", "-0.0077 0.0000 5.0781", "5.2654 0.0000 -0.0080"], "supercell_matrix": [[-2, 1, -1], [1, -2, -1], [-1, -2, 1]], "nearest_image_Å": 12.5, "means_over_directions_in_r²SCAN": {"optical_permittivity": 4.88, "static_permittivity": 23.6, "mean_longitudinal_optical_phonon_meV": 83}, "masses_of_one_band_and_valley_in_HSE06": {"electron": {"density_of_states": 1.8, "harmonic_mean": 1.8}, "hole": {"density_of_states": 2.5, "harmonic_mean": 1.7}}}, "run_times": ["HSE06 relaxation and search for lower electronic states in our DFT code, 3 runs (144 atoms): 37 to 42 s each on one H100.", "HSE06 in our DFT code: both charges' relaxations, the points of both curves, and the searches for lower electronic states, 3 runs (96 to 312 atoms): 186 to 1,133 s each on one H100.", "HSE06 relaxation of the perfect supercell, and band edges in the primitive cell, in our DFT code, 2 runs (96 to 144 atoms): 12 to 24 s each on one H200.", "HSE06 electron–phonon couplings with the band edges in our DFT code, 2 runs (144 to 312 atoms): 188 to 982 s each on one H100.", "DD-r²SCAN in our DFT code: both charges' relaxations, the points of both curves, and the searches for lower electronic states (144 atoms): 429 s on one H100.", "DD-r²SCAN relaxation of the perfect supercell, and band edges in the primitive cell, in our DFT code (144 atoms): 24 s on one H200.", "HISS in our DFT code: both charges' relaxations, the points of both curves, and the searches for lower electronic states (144 atoms): 636 s on one H100.", "HISS relaxation of the perfect supercell, and band edges in the primitive cell, in our DFT code (144 atoms): 34 s on one H200.", "r²SCAN in our DFT code: both charges' relaxations, the points of both curves, and the searches for lower electronic states (144 atoms): 1,293 s on 32 vCPUs (AMD EPYC 9755).", "r²SCAN relaxation of the perfect supercell, and band edges in the primitive cell, in our DFT code (144 atoms): 17 s on 32 vCPUs (AMD EPYC).", "HSE06 relaxation of the perfect supercell, and band edges in the primitive cell, in our DFT code (312 atoms): 29 s on one H100.", "HSE06 search for the two states' crossing in all coordinates, in our DFT code (144 atoms): 455 s on one H100.", "two points in the RPA on HSE06's orbitals in our DFT code, in the small cell, 2 runs (96 atoms): 412 to 414 s each on one H100."]}